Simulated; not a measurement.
{"formula": "Pd2Sn", "space_group": "P6_3/mmc", "property": "electric field gradients and quadrupole couplings", "method": {"name": "r²SCAN", "program": "our DFT code", "known_error": "In our tests on 74 crystals, 83 quadrupole couplings of various elements lay typically 10% from the measured ones, and within 25% four times in five, though small ones can be far off."}, "notes": ["The gradients are for atoms at rest. Vzz is the tensor's principal value of largest size. A coupling is the size of eQVzz/h, for the isotope's tabulated quadrupole moment Q (Stone, IAEA, INDC(NDS)-0833, 2021). A site's number counts its element's sites in the structure's order.", "Spin–orbit coupling is left out, which can move the gradients at and beside Sn. In our tests it moved some heavy elements' by next to nothing, and Bi's in Bi₂Se₃ by over half."], "caution": "Some of these results are doubtful; see the notes after them.", "structure": {"cell": {"a": 4.525, "c": 5.674}, "sites": [["Pd", "2a", 0, 0, 0], ["Pd", "2c", "1/3", "2/3", 0.25], ["Sn", "2d", "1/3", "2/3", 0.75]], "relaxed_in": "r²SCAN", "starting_structure": "a calculated one from the Alexandria database"}, "values": {"sites": {"Pd1": {"Vzz_1e21_V_per_m2": -4.57, "asymmetry": 0.0, "Vzz_axis": "along c (towards a neighbouring Pd)", "isotope": "105Pd", "quadrupole_coupling_size_MHz": 72.9, "highest_NQR_line_MHz": 21.9}, "Pd2": {"Vzz_1e21_V_per_m2": 1.94, "asymmetry": 0.0, "Vzz_axis": "along c (towards a neighbouring Sn)", "isotope": "105Pd", "quadrupole_coupling_size_MHz": 30.9, "highest_NQR_line_MHz": 9.27}, "Sn": {"Vzz_1e21_V_per_m2": 12.7, "asymmetry": 0.0}}}, "ground_state": {"method": "r²SCAN", "program": "our DFT code", "energy_above_hull_meV_per_atom": 29, "magnetic_order": "none"}, "notes_on_the_results": {"notes": ["At Pd2, a coarser mesh of k-points changes the gradient by 7%.", "By Löwdin's projections, Pd1's d orbitals hold 9.41 electrons, and dxy + dx²−y² − (dxz + dyz)/2 − dz² is +0.01, with z along the axis of Vzz; Pd2's d orbitals hold 9.38 electrons, and dxy + dx²−y² − (dxz + dyz)/2 − dz² is −0.05, with z along the axis of Vzz. These counts move charge from anions to cations, so they compare only between sites with like neighbours, and to about 0.03 electron. A positive imbalance makes Vzz more positive, but uneven p orbitals, which aren't counted, often outweigh it.", "The gradient at Pd1 and Pd2 is what is left of large parts that cancel. In our repeats of gradients over 0.3 × 10²¹ V/m² that passed our other checks, our DFT code's and VASP's sizes differed by over a quarter at 3 of 36 sites of Pd and 12 of 55 of Pt.", "At Sn, a coarser mesh of k-points may change the gradient by up to a quarter, or by 0.04 × 10²¹ V/m² where it is small.", "The remaining notes are on the crystal's structure and ground state.", "The crystal lies 29 meV per atom above another structure of this formula, one from the Materials Project in space group Pnma."]}, "run_times": {"this_property": ["Our DFT code, r²SCAN single point with electric field gradients, 2 runs (6 atoms): 14 s (2,156 k-points) and 48 s (4,860 k-points) on 4 vCPUs.", "Our DFT code, r²SCAN single point (6 atoms, 1,089 k-points): 26 s on 4 vCPUs (Intel Xeon).", "Together these used 5.9 vCPU-minutes."]}}